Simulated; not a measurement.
{"formula": "TiNi15Sn4", "space_group": "P4/mmm", "property": "optical response and colour of a metal", "method": {"name": "r²SCAN", "program": "dft", "known_error": "In our tests on 21 metals, its reflectance near 633 nm missed the measured one by 4 percentage points in the median, but by 19 to 28 in copper, TiN and AuAl₂, and in an earlier test by 38 in VN."}, "notes": ["The spectrum is that of independent particles, without local fields or spin–orbit coupling. The free electrons' damping isn't calculated, but taken as 0.1 eV. The transitions between bands are smeared by 0.1 eV, and their lifetimes, which would smooth peaks and dips, are left out.", "A reflectance is a flat surface's at normal incidence, and the colour is that of its mirror reflection in daylight. They and ε are means over polarisations. The film is free-standing and has that mean ε, and the sunlight is AM1.5G. The sphere is far smaller than the wavelength, and a value for a range is a mean over photon energy.", "The lowest plasmon is taken as the first energy at which ε₁ rises through zero with an ε₂ under 2, or under 5 if that zero is sharp. The strongest peak of energy loss can lie far higher. Over 8 eV ε₁ often grazes zero, so the plasmon can be many eV wide, and another zero could have counted. Its energy hasn't been tested against measurement."], "values": {"unscreened_plasma_energy_of_free_electrons_eV": 1.95, "least_unscreened_plasma_energy_over_polarisations_eV": 1.55, "polarisation_of_plasmon_and_onset": "across c", "lowest_plasmon_eV": 16.2, "interband_onset_eV": null, "reflectance_percent": {"450 nm": 53, "550 nm": 62, "633 nm": 67, "650 nm": 68}, "permittivity_at_633_nm": {"ε1": -12, "ε2": 23}, "interband_ε2": {"0.5 eV": 49, "0.75 eV": 69, "1 eV": 74, "1.25 eV": 68, "1.5 eV": 44, "2 eV": 22, "3 eV": 11, "5 eV": 7.7}, "plasmonic_quality_−ε1/ε2_at_633_nm": 0.51, "colour_CIELAB": {"L*": 83, "a*": 1, "b*": 9, "C*": 9}, "sunlight_absorbed_by_an_opaque_piece_percent": 35, "daylight_through_a_10_nm_film_percent": 23, "width_of_hyperbolic_range_eV": 0.0, "absorption_of_a_small_sphere_in_water_um2_per_um3": {"400 to 700 nm": 17, "700 to 1350 nm": 2.8}, "mean_interband_ε2_from_800_to_2500_nm": 64}, "structure": {"cell": {"a": 3.672, "c": 18.252}, "sites": [["Ti", "1a", 0, 0, 0], ["Ni", "1c", 0.5, 0.5, 0], ["Ni", "2e", 0, 0.5, 0.5], ["Ni", "2h", 0.5, 0.5, 0.1962], ["Ni", "2h", 0.5, 0.5, 0.3983], ["Ni", "4i", 0, 0.5, 0.0936], ["Ni", "4i", 0, 0.5, 0.297], ["Sn", "2g", 0, 0, 0.1957], ["Sn", "2g", 0, 0, 0.3987]], "relaxed_in": "r²SCAN", "starting_structure": "a calculated one from the Alexandria database"}, "ground_state": {"method": "r²SCAN", "program": "dft", "energy_above_hull_meV_per_atom": 5, "magnetic_order": "none"}, "notes_on_the_results": {"notes": ["The free electrons' plasma energy is 1.95 eV (2.1 across c and 1.5 along c). The plasmon is given for light polarised across c, where the crystal conducts best. That polarisation's ε₁ first rises through zero at 0.22 eV, but with an ε₂ of 62 that is too damped to count as a plasmon. The lowest zero that is sharp, or has little loss, is the plasmon at 16.20 eV.", "Up to 8 eV, the mean ε₂ of the transitions between bands has a local peak of 75 at 1.0 eV. For light polarised across c, the ε₂ of the transitions between bands is already over 1 at 0.3 eV, the lowest energy that is looked at, so no onset is given. A clear window, in which it stays under 1 just above the plasmon, is looked for only where the plasmon lies under 5 eV.", "At 633 nm, depending on the polarisation, it reflects 68% across c and 66% along c, a contrast of 2 points.", "The absorption of a small sphere of it in water has no strong, clear peak between 0.5 and 5 eV, but rises to 61 μm² per μm³ by 5 eV. The sphere's plasmon needs ε₁ near −3.5 and a small ε₂.", "From 3.42 eV to 3.66 eV, ε₁ is negative for one polarisation and positive for another, and that is the widest of several such stretches. But to count as hyperbolic it has to be larger in size than ε₂ in both, and no such range is 0.05 eV wide. Within that stretch it comes nearest at 3.56 eV, where ε is −0.68 + 9.4i across c and 0.57 + 11i along c."]}, "run_times": {"this_property": ["r²SCAN single point with independent-particle optics (20 atoms, 288 k-points, 332 bands, k·p interpolation between the k-points): 8.3 min on 4 vCPUs (Intel Xeon)."]}}